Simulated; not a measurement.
{"formula": "Rb3OsO5", "space_group": "Cmcm", "property": "refractive index and optical absorption", "method": {"name": "r²SCAN by independent particles, moved to HSE06's gap, without excitons, local fields, phonons or spin–orbit coupling", "program": "dft", "known_error": "We have no test on magnets, and in our tests on 54 other crystals with direct gaps over 1.2 eV, it missed the refractive index measured below the gap by 3% on average."}, "notes": ["Spin–orbit coupling, which is left out, may change the gap and this spectrum.", "The onsets share the error of HSE06's gap. In our one test on a magnet of a 4d or 5d metal HSE06's gap was about 2 eV wider than the measured one, and in 44 magnetic insulators of 3d metals it missed by 0.7 eV on average.", "The remaining notes are on the crystal's structure and ground state.", "The magnetic orders were compared without spin–orbit coupling, which is strong on Os, and can change which is lowest.", "r²SCAN can choose the wrong magnetic order, or give one to a crystal that really has none."], "caution": "Some of these results are doubtful; see the notes after them.", "structure": {"cell": {"a": 9.358, "b": 8.415, "c": 8.68}, "sites": [["Rb", "4c", 0, 0.198, 0.25], ["Rb", "8e", 0.2703, 0, 0], ["Os", "4c", 0, 0.742, 0.25], ["O", "4c", 0, 0.5262, 0.25], ["O", "8f", 0, 0.1617, 0.5679], ["O", "8g", 0.2004, 0.7388, 0.25]], "relaxed_in": "r²SCAN", "starting_structure": "a guess, made by putting other elements into another crystal's structure, and relaxing or resizing it with learned potentials"}, "values": {"refractive_index_at_long_wavelengths": 1.92, "electronic_permittivity": 3.69, "refractive_index_at_589_nm": 1.96, "refractive_index_at_589_nm_by_polarisation": {"along a": 2.21, "along b": 1.85, "along c": 1.82}, "birefringence_at_long_wavelengths": 0.22, "birefringence_at_589_nm": 0.386, "abbe_number": null, "onset_of_direct_absorption_at_1_per_μm_eV": 1.55, "onset_above_band_gap_eV": 0.13, "onset_of_direct_absorption_at_10_per_μm_eV": 2.38, "direct_absorption_at_589_nm_per_μm": 0.28, "efficiency_of_an_ideal_solar_cell_0.5_μm_thick_by_direct_absorption_percent": 14.1}, "ground_state": {"method": "r²SCAN", "program": "dft", "energy_above_hull_meV_per_atom": 0, "magnetic_order": "antiferromagnetic"}, "notes_on_the_results": {"notes": ["Every transition is moved up by 1.23 eV, which makes the least direct gap 1.43 eV, as in HSE06. That is also its band gap, to within 0.02 eV.", "The transition across r²SCAN's least direct gap is forbidden or nearly so: its Kane energy 2|p|²/m is under 0.01 eV. The first transition at that point whose mean Kane energy is 1 eV or more lies 2.68 eV higher.", "Some polarisation reaches 1 per μm at 1.53 eV, and each has done so by 1.83 eV. But they don't all reach it at once until 2.35 eV. By axis, it is first reached at 1.66 eV along a, 1.83 eV along b and 1.53 eV along c.", "Up to 8 eV, the mean ε₂, smoothed by 0.1 eV, has 6 peaks, of which the lowest in energy and the most prominent are 0.31 at 1.6 eV, 6.9 at 4.4 eV, 1.7 at 5.8 eV and 3.5 at 6.8 eV.", "Light of 589 nm lies above the direct gap, so the index there is the real part of a complex one, which we haven't tested and which can change fast with the wavelength. The mean index doesn't rise from 656 nm to 486, where it is 2.00 and 1.88, so it has no Abbe number.", "Sunlight (AM1.5G) offers 32.0 mA/cm² above the band gap of 1.42 eV, of which a film 500 nm thick on a mirror, with no reflection at its front, absorbs 13.9. With only the radiative loss of a perfect absorber with that gap, a film's efficiency would be 14.1%. That is as uncertain as the absorption near the edge.", "The shift exceeds the gap that it corrects, so the strength of the absorption near the edge is uncertain. Where that absorption is strong, the index is uncertain too, even at long wavelengths. In a magnet one shift for all transitions is crude, and those within an ion's own shell, which colour many such crystals, are missing. If p, d or f levels of Os form a band edge, spin–orbit coupling mixes them, which can brighten a weak or forbidden transition, though not one that parity forbids, and can shrink the spread between polarisations.", "HSE06 can hold up moments and open a false gap in a compound of a 4d or 5d metal that is really a metal, as many ruthenates and molybdates are.", "The remaining notes are on the crystal's structure and ground state.", "The ground state's band edges weren't searched for again with spin–orbit coupling, so its gap with that may be too wide.", "Without a U, the gap in r²SCAN of a compound with moments on an open d shell can be several times too narrow."]}, "run_times": {"this_property": ["HSE06 single point with band energies (36 atoms, 3×3×3 k-mesh, bands at 7 k-points, spin-polarised): 3.5 min on 32 vCPUs (Intel Xeon).", "r²SCAN single point with independent-particle optics (36 atoms, 128 k-points, 299 bands, k·p interpolation between the k-points, spin-polarised): 2.5 min on 16 vCPUs (AMD EPYC).", "r²SCAN single point with independent-particle optics (36 atoms, 128 k-points, 1 k-point for the optics, 63 empty bands, spin-polarised): 59 s on 16 vCPUs (AMD EPYC).", "Together these used 2.8 vCPU-hours."]}}